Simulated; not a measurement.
{"series": "the vacancy at site 227 in a stack of amorphous HfO₂ on amorphous InGa₃Zn₂O₈, and in stacks made from the same glass, by the channel's share of In among In and Ga", "what_changes": "the channel's share of In among In and Ga, and with it the glass's own bonds and built-in field, as it rearranged when its cations were replaced. So a change between members is partly an accident of this small cell, and needn't have the sign of the mean over a film", "about": "These values are gathered from the members' own records, and the series may have further members that aren't given here. A pair of members is compared in the methods that have both. The methods disagree on it if two put it in opposite orders, each by more than any stated margin, and it's otherwise too close to tell if one is within that margin. Signs are counted likewise. A percentage is null where the mean size is within the margin. Agreement between methods doesn't show that they're right.", "quantities": [{"quantity": "the level +2/+1, in eV over the valence edge that each member names", "methods_and_checks": ["Plane-wave PAW DFT, with waves that fade out about a cutoff of 510 eV and end at 561, the one k-point (¼, ¼, ¼) and 0.01 eV of Gaussian smearing. The meta-GGA r²SCAN and the screened hybrid HSE06 each relaxed all the atoms, at a fixed lattice. Each cell is a periodic stack of 200 to 350 atoms or so, and a charge's images are corrected for in a model of layered dielectrics. Each charge has the lowest form that a search found near that site with the charge kept at the defect. Where a level lies outside the stack's gap, one of its charges is only metastable, and may lie several eV over a form that gives its carrier to the bands. A layer's band edges are calculated apart, in the same functional on a k-mesh, and lined up by the potential at its inner atoms. They are the bulk material's, and lack a thin layer's confinement, though a monolayer's are those of the lone sheet. A crystal's have r²SCAN's shift from spin–orbit coupling, which nothing else has, and a glass's lie in the tails of its bands. Against 10 measured levels of dangling bonds at Si and SiC under SiO₂, HSE06 was 0.58 eV off on average (28% of the gap). That failed our check, as it did no better between like cases than predicting no change. On Si its +1/0 levels were on average 0.31 eV too low (28%), and its 0/−1 levels 0.13 eV too high (12%). On SiC those of a C adatom over a second-layer C, which may not be the measured centre, were 2.01 eV too high (62%). Against 46 measured levels of main-group defects in bulk crystals, placed in the middle of such stacks' channels, HSE06 gave a value for 43, and was 0.13 eV off on average (7% of the gap). That missed our marks, but beat predicting no change between like cases. Against 24 measured levels of transition metals placed likewise, HSE06 was 0.18 eV off on average (13% of the gap). That passed our check. Against 9 measured levels in insulators, which are less surely assigned, HSE06 gave a value for 7, and was 0.54 eV off on average (8% of the insulator's calculated gap), mostly too low. That missed our marks, but beat predicting no change between like cases. Against 36 measured valence offsets at insulators, HSE06 was 0.73 eV off on average (36% of their size), mostly too low. That missed our marks, but beat predicting no change between like cases. HSE06's isotropic hyperfine couplings were a median of 22% from 9 measured ones. That missed our marks, but beat predicting no change between like cases. No vacancy was annealed. An ionic glass can close up around an ionised one, so charge +2 may reach lower forms, which would raise its levels. In two bulk cells of amorphous IGZO, anneals gained 0.5 to 0.9 eV, though much of that may have been the glass's own ageing."], "members": [{"member": "25%: a vacancy of O, 2.5 Å into the amorphous InGa₃Zn₂O₈ from interface 1, amorphous InGa₃Zn₂O₈ under amorphous HfO₂ (at O227, which was bonded to two Ga and one In), from the valence edge of amorphous InGa₃Zn₂O₈", "note": "In HSE06 these two charges are never the lowest together. In HSE06's charge +2 the stack has rebonded well beyond the defect, and an atom over 5 Å away has moved by over 1 Å. Its energy and levels include that rearrangement. A cell of twice the area moves HSE06's energy of charge +1 by -0.39 eV, so the values aren't converged to better than that. In a cell of twice the area, charge +1 relaxed to other bonds, which is part of its change there.", "HSE06": 3.24, "HISS": 3.94, "TASK": 2.37, "r²SCAN": 2.27}, {"member": "50%: a vacancy of O, 2.4 Å into the amorphous InGaZnO₄ from interface 1, amorphous InGaZnO₄ under amorphous HfO₂ (at O227, which was bonded to two In, one Ga and one Zn), from the valence edge of amorphous InGaZnO₄", "note": "In HSE06 these two charges are never the lowest together. In HSE06 these atoms have left their sites in the clean stack, by up to 2.0 Å: in charge +2 and 0, Ga12 and Zn57; in charge +1, Zn57. The energies and levels of such a charge include that rearrangement. In charge 0 the atoms ended in different forms in HSE06 and r²SCAN, so part of their difference is one of structure. In HSE06's charge +2 the atoms that have moved or rebonded reach nearly or right across the cell, so that form may need its own periodic images. ", "HSE06": 3.58, "HISS": 4.61, "TASK": 2.65, "r²SCAN": 2.54}, {"member": "75%: a vacancy of O, 2.9 Å into the amorphous In₃GaZn₂O₈ from interface 1, amorphous In₃GaZn₂O₈ under amorphous HfO₂ (at O227, which was bonded to two Ga and two In), from the valence edge of amorphous In₃GaZn₂O₈", "note": "In HSE06 these two charges are never the lowest together. In HSE06's charge +2 the stack has rebonded well beyond the defect, and an atom over 5 Å away has moved by over 1 Å. Its energy and levels include that rearrangement. In HSE06's charge +2 the atoms that have moved or rebonded reach nearly or right across the cell, so that form may need its own periodic images. In a cell of twice the area, charge +1 didn't stay at the defect or gave no result, so it may be bound only by the small cell.", "HSE06": 2.88, "HISS": 3.35, "TASK": 2.46}], "agreement": {"margin": 0.05, "HISS against HSE06": {"on_each_member's_sign": {"agree": 3, "disagree": 0}, "on_each_pair's_order": {"agree": 3, "disagree": 0}, "mean_difference": 0.733, "mean_absolute_difference_as_percent_of_the_mean_size": 22.7, "mean_absolute_difference_in_changes_between_members_as_percent_of_their_mean_size": 80.0}, "TASK against HSE06": {"on_each_member's_sign": {"agree": 3, "disagree": 0}, "on_each_pair's_order": {"agree": 2, "disagree": 1}, "mean_difference": -0.74, "mean_absolute_difference_as_percent_of_the_mean_size": 22.9, "mean_absolute_difference_in_changes_between_members_as_percent_of_their_mean_size": 72.9}, "r²SCAN against HSE06": {"on_each_member's_sign": {"agree": 2, "disagree": 0}, "on_each_pair's_order": {"agree": 1, "disagree": 0}, "mean_difference": -1.01, "mean_absolute_difference_as_percent_of_the_mean_size": 29.5, "mean_absolute_difference_in_changes_between_members_as_percent_of_their_mean_size": 20.6}}}, {"quantity": "the level +2/0, in eV over the valence edge that each member names", "methods_and_checks": ["Plane-wave PAW DFT, with waves that fade out about a cutoff of 510 eV and end at 561, the one k-point (¼, ¼, ¼) and 0.01 eV of Gaussian smearing. The meta-GGA r²SCAN and the screened hybrid HSE06 each relaxed all the atoms, at a fixed lattice. Each cell is a periodic stack of 200 to 350 atoms or so, and a charge's images are corrected for in a model of layered dielectrics. Each charge has the lowest form that a search found near that site with the charge kept at the defect. Where a level lies outside the stack's gap, one of its charges is only metastable, and may lie several eV over a form that gives its carrier to the bands. A layer's band edges are calculated apart, in the same functional on a k-mesh, and lined up by the potential at its inner atoms. They are the bulk material's, and lack a thin layer's confinement, though a monolayer's are those of the lone sheet. A crystal's have r²SCAN's shift from spin–orbit coupling, which nothing else has, and a glass's lie in the tails of its bands. Against 10 measured levels of dangling bonds at Si and SiC under SiO₂, HSE06 was 0.58 eV off on average (28% of the gap). That failed our check, as it did no better between like cases than predicting no change. On Si its +1/0 levels were on average 0.31 eV too low (28%), and its 0/−1 levels 0.13 eV too high (12%). On SiC those of a C adatom over a second-layer C, which may not be the measured centre, were 2.01 eV too high (62%). Against 46 measured levels of main-group defects in bulk crystals, placed in the middle of such stacks' channels, HSE06 gave a value for 43, and was 0.13 eV off on average (7% of the gap). That missed our marks, but beat predicting no change between like cases. Against 24 measured levels of transition metals placed likewise, HSE06 was 0.18 eV off on average (13% of the gap). That passed our check. Against 9 measured levels in insulators, which are less surely assigned, HSE06 gave a value for 7, and was 0.54 eV off on average (8% of the insulator's calculated gap), mostly too low. That missed our marks, but beat predicting no change between like cases. Against 36 measured valence offsets at insulators, HSE06 was 0.73 eV off on average (36% of their size), mostly too low. That missed our marks, but beat predicting no change between like cases. HSE06's isotropic hyperfine couplings were a median of 22% from 9 measured ones. That missed our marks, but beat predicting no change between like cases. No vacancy was annealed. An ionic glass can close up around an ionised one, so charge +2 may reach lower forms, which would raise its levels. In two bulk cells of amorphous IGZO, anneals gained 0.5 to 0.9 eV, though much of that may have been the glass's own ageing."], "members": [{"member": "25%: a vacancy of O, 2.5 Å into the amorphous InGa₃Zn₂O₈ from interface 1, amorphous InGa₃Zn₂O₈ under amorphous HfO₂ (at O227, which was bonded to two Ga and one In), from the valence edge of amorphous InGa₃Zn₂O₈", "note": "In HSE06's charge +2 the stack has rebonded well beyond the defect, and an atom over 5 Å away has moved by over 1 Å. Its energy and levels include that rearrangement. A cell of twice the area moves HSE06's energy of charge +1 by -0.39 eV, so the values aren't converged to better than that. In a cell of twice the area, charge +1 relaxed to other bonds, which is part of its change there.", "HSE06": 2.78, "HISS": 3.41, "TASK": 2.03, "r²SCAN": 1.86}, {"member": "50%: a vacancy of O, 2.4 Å into the amorphous InGaZnO₄ from interface 1, amorphous InGaZnO₄ under amorphous HfO₂ (at O227, which was bonded to two In, one Ga and one Zn), from the valence edge of amorphous InGaZnO₄", "note": "In HSE06 these atoms have left their sites in the clean stack, by up to 2.0 Å: in charge +2 and 0, Ga12 and Zn57; in charge +1, Zn57. The energies and levels of such a charge include that rearrangement. In charge 0 the atoms ended in different forms in HSE06 and r²SCAN, so part of their difference is one of structure. In HSE06's charge +2 the atoms that have moved or rebonded reach nearly or right across the cell, so that form may need its own periodic images. ", "HSE06": 2.98, "HISS": 3.78, "TASK": 2.11, "r²SCAN": 2.04}, {"member": "75%: a vacancy of O, 2.9 Å into the amorphous In₃GaZn₂O₈ from interface 1, amorphous In₃GaZn₂O₈ under amorphous HfO₂ (at O227, which was bonded to two Ga and two In), from the valence edge of amorphous In₃GaZn₂O₈", "note": "In HSE06's charge +2 the stack has rebonded well beyond the defect, and an atom over 5 Å away has moved by over 1 Å. Its energy and levels include that rearrangement. In HSE06's charge +2 the atoms that have moved or rebonded reach nearly or right across the cell, so that form may need its own periodic images. In a cell of twice the area, charge +1 didn't stay at the defect or gave no result, so it may be bound only by the small cell.", "HSE06": 2.6, "HISS": 3.14, "TASK": 2.02, "r²SCAN": 1.75}], "agreement": {"margin": 0.05, "HISS against HSE06": {"on_each_member's_sign": {"agree": 3, "disagree": 0}, "on_each_pair's_order": {"agree": 3, "disagree": 0}, "mean_difference": 0.657, "mean_absolute_difference_as_percent_of_the_mean_size": 23.6, "mean_absolute_difference_in_changes_between_members_as_percent_of_their_mean_size": 68.4}, "TASK against HSE06": {"on_each_member's_sign": {"agree": 3, "disagree": 0}, "on_each_pair's_order": {"agree": 2, "disagree": 0, "too_close_to_tell": 1}, "mean_difference": -0.733, "mean_absolute_difference_as_percent_of_the_mean_size": 26.3, "mean_absolute_difference_in_changes_between_members_as_percent_of_their_mean_size": 76.3}, "r²SCAN against HSE06": {"on_each_member's_sign": {"agree": 3, "disagree": 0}, "on_each_pair's_order": {"agree": 3, "disagree": 0}, "mean_difference": -0.903, "mean_absolute_difference_as_percent_of_the_mean_size": 32.4, "mean_absolute_difference_in_changes_between_members_as_percent_of_their_mean_size": 23.7}}}, {"quantity": "the level +1/0, in eV over the valence edge that each member names", "methods_and_checks": ["Plane-wave PAW DFT, with waves that fade out about a cutoff of 510 eV and end at 561, the one k-point (¼, ¼, ¼) and 0.01 eV of Gaussian smearing. The meta-GGA r²SCAN and the screened hybrid HSE06 each relaxed all the atoms, at a fixed lattice. Each cell is a periodic stack of 200 to 350 atoms or so, and a charge's images are corrected for in a model of layered dielectrics. Each charge has the lowest form that a search found near that site with the charge kept at the defect. Where a level lies outside the stack's gap, one of its charges is only metastable, and may lie several eV over a form that gives its carrier to the bands. A layer's band edges are calculated apart, in the same functional on a k-mesh, and lined up by the potential at its inner atoms. They are the bulk material's, and lack a thin layer's confinement, though a monolayer's are those of the lone sheet. A crystal's have r²SCAN's shift from spin–orbit coupling, which nothing else has, and a glass's lie in the tails of its bands. Against 10 measured levels of dangling bonds at Si and SiC under SiO₂, HSE06 was 0.58 eV off on average (28% of the gap). That failed our check, as it did no better between like cases than predicting no change. On Si its +1/0 levels were on average 0.31 eV too low (28%), and its 0/−1 levels 0.13 eV too high (12%). On SiC those of a C adatom over a second-layer C, which may not be the measured centre, were 2.01 eV too high (62%). Against 46 measured levels of main-group defects in bulk crystals, placed in the middle of such stacks' channels, HSE06 gave a value for 43, and was 0.13 eV off on average (7% of the gap). That missed our marks, but beat predicting no change between like cases. Against 24 measured levels of transition metals placed likewise, HSE06 was 0.18 eV off on average (13% of the gap). That passed our check. Against 9 measured levels in insulators, which are less surely assigned, HSE06 gave a value for 7, and was 0.54 eV off on average (8% of the insulator's calculated gap), mostly too low. That missed our marks, but beat predicting no change between like cases. Against 36 measured valence offsets at insulators, HSE06 was 0.73 eV off on average (36% of their size), mostly too low. That missed our marks, but beat predicting no change between like cases. HSE06's isotropic hyperfine couplings were a median of 22% from 9 measured ones. That missed our marks, but beat predicting no change between like cases. No vacancy was annealed. An ionic glass can close up around an ionised one, so charge +2 may reach lower forms, which would raise its levels. In two bulk cells of amorphous IGZO, anneals gained 0.5 to 0.9 eV, though much of that may have been the glass's own ageing."], "members": [{"member": "25%: a vacancy of O, 2.5 Å into the amorphous InGa₃Zn₂O₈ from interface 1, amorphous InGa₃Zn₂O₈ under amorphous HfO₂ (at O227, which was bonded to two Ga and one In), from the valence edge of amorphous InGa₃Zn₂O₈", "note": "In HSE06 these two charges are never the lowest together. In HSE06's charge +2 the stack has rebonded well beyond the defect, and an atom over 5 Å away has moved by over 1 Å. Its energy and levels include that rearrangement. A cell of twice the area moves HSE06's energy of charge +1 by -0.39 eV, so the values aren't converged to better than that. In a cell of twice the area, charge +1 relaxed to other bonds, which is part of its change there.", "HSE06": 2.32, "HISS": 2.89, "TASK": 1.69, "r²SCAN": 1.44}, {"member": "50%: a vacancy of O, 2.4 Å into the amorphous InGaZnO₄ from interface 1, amorphous InGaZnO₄ under amorphous HfO₂ (at O227, which was bonded to two In, one Ga and one Zn), from the valence edge of amorphous InGaZnO₄", "note": "In HSE06 these two charges are never the lowest together. In HSE06 these atoms have left their sites in the clean stack, by up to 2.0 Å: in charge +2 and 0, Ga12 and Zn57; in charge +1, Zn57. The energies and levels of such a charge include that rearrangement. In charge 0 the atoms ended in different forms in HSE06 and r²SCAN, so part of their difference is one of structure. In HSE06's charge +2 the atoms that have moved or rebonded reach nearly or right across the cell, so that form may need its own periodic images. ", "HSE06": 2.39, "HISS": 2.94, "TASK": 1.57, "r²SCAN": 1.53}, {"member": "75%: a vacancy of O, 2.9 Å into the amorphous In₃GaZn₂O₈ from interface 1, amorphous In₃GaZn₂O₈ under amorphous HfO₂ (at O227, which was bonded to two Ga and two In), from the valence edge of amorphous In₃GaZn₂O₈", "note": "In HSE06 these two charges are never the lowest together. In HSE06's charge +2 the stack has rebonded well beyond the defect, and an atom over 5 Å away has moved by over 1 Å. Its energy and levels include that rearrangement. In HSE06's charge +2 the atoms that have moved or rebonded reach nearly or right across the cell, so that form may need its own periodic images. In a cell of twice the area, charge +1 didn't stay at the defect or gave no result, so it may be bound only by the small cell.", "HSE06": 2.33, "HISS": 2.92, "TASK": 1.59}], "agreement": {"margin": 0.05, "HISS against HSE06": {"on_each_member's_sign": {"agree": 3, "disagree": 0}, "on_each_pair's_order": {"agree": 0, "disagree": 0, "too_close_to_tell": 3}, "mean_absolute_difference_as_percent_of_the_mean_size": 24.3, "mean_absolute_difference_in_changes_between_members_as_percent_of_their_mean_size": null}, "TASK against HSE06": {"on_each_member's_sign": {"agree": 3, "disagree": 0}, "on_each_pair's_order": {"agree": 0, "disagree": 1, "too_close_to_tell": 2}, "mean_difference": -0.73, "mean_absolute_difference_as_percent_of_the_mean_size": 31.1, "mean_absolute_difference_in_changes_between_members_as_percent_of_their_mean_size": null}, "r²SCAN against HSE06": {"on_each_member's_sign": {"agree": 2, "disagree": 0}, "on_each_pair's_order": {"agree": 1, "disagree": 0}, "mean_difference": -0.87, "mean_absolute_difference_as_percent_of_the_mean_size": 36.9, "mean_absolute_difference_in_changes_between_members_as_percent_of_their_mean_size": 28.6}}}, {"quantity": "the formation energy of charge +2, in eV, with atoms exchanged with their elements and the Fermi level at the valence edge that each member names", "methods_and_checks": ["Plane-wave PAW DFT, with waves that fade out about a cutoff of 510 eV and end at 561, the one k-point (¼, ¼, ¼) and 0.01 eV of Gaussian smearing. The meta-GGA r²SCAN and the screened hybrid HSE06 each relaxed all the atoms, at a fixed lattice. Each cell is a periodic stack of 200 to 350 atoms or so, and a charge's images are corrected for in a model of layered dielectrics. Each charge has the lowest form that a search found near that site with the charge kept at the defect. Where a level lies outside the stack's gap, one of its charges is only metastable, and may lie several eV over a form that gives its carrier to the bands. A layer's band edges are calculated apart, in the same functional on a k-mesh, and lined up by the potential at its inner atoms. They are the bulk material's, and lack a thin layer's confinement, though a monolayer's are those of the lone sheet. A crystal's have r²SCAN's shift from spin–orbit coupling, which nothing else has, and a glass's lie in the tails of its bands. Against 10 measured levels of dangling bonds at Si and SiC under SiO₂, HSE06 was 0.58 eV off on average (28% of the gap). That failed our check, as it did no better between like cases than predicting no change. On Si its +1/0 levels were on average 0.31 eV too low (28%), and its 0/−1 levels 0.13 eV too high (12%). On SiC those of a C adatom over a second-layer C, which may not be the measured centre, were 2.01 eV too high (62%). Against 46 measured levels of main-group defects in bulk crystals, placed in the middle of such stacks' channels, HSE06 gave a value for 43, and was 0.13 eV off on average (7% of the gap). That missed our marks, but beat predicting no change between like cases. Against 24 measured levels of transition metals placed likewise, HSE06 was 0.18 eV off on average (13% of the gap). That passed our check. Against 9 measured levels in insulators, which are less surely assigned, HSE06 gave a value for 7, and was 0.54 eV off on average (8% of the insulator's calculated gap), mostly too low. That missed our marks, but beat predicting no change between like cases. Against 36 measured valence offsets at insulators, HSE06 was 0.73 eV off on average (36% of their size), mostly too low. That missed our marks, but beat predicting no change between like cases. HSE06's isotropic hyperfine couplings were a median of 22% from 9 measured ones. That missed our marks, but beat predicting no change between like cases. No vacancy was annealed. An ionic glass can close up around an ionised one, so charge +2 may reach lower forms, which would raise its levels. In two bulk cells of amorphous IGZO, anneals gained 0.5 to 0.9 eV, though much of that may have been the glass's own ageing."], "members": [{"member": "25%: a vacancy of O, 2.5 Å into the amorphous InGa₃Zn₂O₈ from interface 1, amorphous InGa₃Zn₂O₈ under amorphous HfO₂ (at O227, which was bonded to two Ga and one In), from the valence edge of amorphous InGa₃Zn₂O₈", "note": "In HSE06's charge +2 the stack has rebonded well beyond the defect, and an atom over 5 Å away has moved by over 1 Å. Its energy and levels include that rearrangement. A cell of twice the area moves HSE06's energy of charge +1 by -0.39 eV, so the values aren't converged to better than that. In a cell of twice the area, charge +1 relaxed to other bonds, which is part of its change there.", "HSE06": -2.46, "HISS": -3.35, "r²SCAN": -0.38}, {"member": "50%: a vacancy of O, 2.4 Å into the amorphous InGaZnO₄ from interface 1, amorphous InGaZnO₄ under amorphous HfO₂ (at O227, which was bonded to two In, one Ga and one Zn), from the valence edge of amorphous InGaZnO₄", "note": "In HSE06 these atoms have left their sites in the clean stack, by up to 2.0 Å: in charge +2 and 0, Ga12 and Zn57; in charge +1, Zn57. The energies and levels of such a charge include that rearrangement. In charge 0 the atoms ended in different forms in HSE06 and r²SCAN, so part of their difference is one of structure. In HSE06's charge +2 the atoms that have moved or rebonded reach nearly or right across the cell, so that form may need its own periodic images. ", "HSE06": -2.76, "HISS": -4.04}, {"member": "75%: a vacancy of O, 2.9 Å into the amorphous In₃GaZn₂O₈ from interface 1, amorphous In₃GaZn₂O₈ under amorphous HfO₂ (at O227, which was bonded to two Ga and two In), from the valence edge of amorphous In₃GaZn₂O₈", "note": "In HSE06's charge +2 the stack has rebonded well beyond the defect, and an atom over 5 Å away has moved by over 1 Å. Its energy and levels include that rearrangement. In HSE06's charge +2 the atoms that have moved or rebonded reach nearly or right across the cell, so that form may need its own periodic images. In a cell of twice the area, charge +1 didn't stay at the defect or gave no result, so it may be bound only by the small cell.", "HSE06": -1.66, "HISS": -2.32, "r²SCAN": 0.35}]}, {"quantity": "the formation energy of charge +1, in eV, with atoms exchanged with their elements and the Fermi level at the valence edge that each member names", "methods_and_checks": ["Plane-wave PAW DFT, with waves that fade out about a cutoff of 510 eV and end at 561, the one k-point (¼, ¼, ¼) and 0.01 eV of Gaussian smearing. The meta-GGA r²SCAN and the screened hybrid HSE06 each relaxed all the atoms, at a fixed lattice. Each cell is a periodic stack of 200 to 350 atoms or so, and a charge's images are corrected for in a model of layered dielectrics. Each charge has the lowest form that a search found near that site with the charge kept at the defect. Where a level lies outside the stack's gap, one of its charges is only metastable, and may lie several eV over a form that gives its carrier to the bands. A layer's band edges are calculated apart, in the same functional on a k-mesh, and lined up by the potential at its inner atoms. They are the bulk material's, and lack a thin layer's confinement, though a monolayer's are those of the lone sheet. A crystal's have r²SCAN's shift from spin–orbit coupling, which nothing else has, and a glass's lie in the tails of its bands. Against 10 measured levels of dangling bonds at Si and SiC under SiO₂, HSE06 was 0.58 eV off on average (28% of the gap). That failed our check, as it did no better between like cases than predicting no change. On Si its +1/0 levels were on average 0.31 eV too low (28%), and its 0/−1 levels 0.13 eV too high (12%). On SiC those of a C adatom over a second-layer C, which may not be the measured centre, were 2.01 eV too high (62%). Against 46 measured levels of main-group defects in bulk crystals, placed in the middle of such stacks' channels, HSE06 gave a value for 43, and was 0.13 eV off on average (7% of the gap). That missed our marks, but beat predicting no change between like cases. Against 24 measured levels of transition metals placed likewise, HSE06 was 0.18 eV off on average (13% of the gap). That passed our check. Against 9 measured levels in insulators, which are less surely assigned, HSE06 gave a value for 7, and was 0.54 eV off on average (8% of the insulator's calculated gap), mostly too low. That missed our marks, but beat predicting no change between like cases. Against 36 measured valence offsets at insulators, HSE06 was 0.73 eV off on average (36% of their size), mostly too low. That missed our marks, but beat predicting no change between like cases. HSE06's isotropic hyperfine couplings were a median of 22% from 9 measured ones. That missed our marks, but beat predicting no change between like cases. No vacancy was annealed. An ionic glass can close up around an ionised one, so charge +2 may reach lower forms, which would raise its levels. In two bulk cells of amorphous IGZO, anneals gained 0.5 to 0.9 eV, though much of that may have been the glass's own ageing."], "members": [{"member": "25%: a vacancy of O, 2.5 Å into the amorphous InGa₃Zn₂O₈ from interface 1, amorphous InGa₃Zn₂O₈ under amorphous HfO₂ (at O227, which was bonded to two Ga and one In), from the valence edge of amorphous InGa₃Zn₂O₈", "note": "In HSE06's charge +2 the stack has rebonded well beyond the defect, and an atom over 5 Å away has moved by over 1 Å. Its energy and levels include that rearrangement. A cell of twice the area moves HSE06's energy of charge +1 by -0.39 eV, so the values aren't converged to better than that. In a cell of twice the area, charge +1 relaxed to other bonds, which is part of its change there.", "HSE06": 0.78, "HISS": 0.59, "r²SCAN": 1.89}, {"member": "50%: a vacancy of O, 2.4 Å into the amorphous InGaZnO₄ from interface 1, amorphous InGaZnO₄ under amorphous HfO₂ (at O227, which was bonded to two In, one Ga and one Zn), from the valence edge of amorphous InGaZnO₄", "note": "In HSE06 these atoms have left their sites in the clean stack, by up to 2.0 Å: in charge +2 and 0, Ga12 and Zn57; in charge +1, Zn57. The energies and levels of such a charge include that rearrangement. In charge 0 the atoms ended in different forms in HSE06 and r²SCAN, so part of their difference is one of structure. In HSE06's charge +2 the atoms that have moved or rebonded reach nearly or right across the cell, so that form may need its own periodic images. ", "r²SCAN": 2.03}, {"member": "75%: a vacancy of O, 2.9 Å into the amorphous In₃GaZn₂O₈ from interface 1, amorphous In₃GaZn₂O₈ under amorphous HfO₂ (at O227, which was bonded to two Ga and two In), from the valence edge of amorphous In₃GaZn₂O₈", "note": "In HSE06's charge +2 the stack has rebonded well beyond the defect, and an atom over 5 Å away has moved by over 1 Å. Its energy and levels include that rearrangement. In HSE06's charge +2 the atoms that have moved or rebonded reach nearly or right across the cell, so that form may need its own periodic images. In a cell of twice the area, charge +1 didn't stay at the defect or gave no result, so it may be bound only by the small cell.", "HSE06": 1.22, "HISS": 1.03}]}, {"quantity": "the formation energy of charge 0, in eV, with atoms exchanged with their elements", "methods_and_checks": ["Plane-wave PAW DFT, with waves that fade out about a cutoff of 510 eV and end at 561, the one k-point (¼, ¼, ¼) and 0.01 eV of Gaussian smearing. The meta-GGA r²SCAN and the screened hybrid HSE06 each relaxed all the atoms, at a fixed lattice. Each cell is a periodic stack of 200 to 350 atoms or so, and a charge's images are corrected for in a model of layered dielectrics. Each charge has the lowest form that a search found near that site with the charge kept at the defect. Where a level lies outside the stack's gap, one of its charges is only metastable, and may lie several eV over a form that gives its carrier to the bands. A layer's band edges are calculated apart, in the same functional on a k-mesh, and lined up by the potential at its inner atoms. They are the bulk material's, and lack a thin layer's confinement, though a monolayer's are those of the lone sheet. A crystal's have r²SCAN's shift from spin–orbit coupling, which nothing else has, and a glass's lie in the tails of its bands. Against 10 measured levels of dangling bonds at Si and SiC under SiO₂, HSE06 was 0.58 eV off on average (28% of the gap). That failed our check, as it did no better between like cases than predicting no change. On Si its +1/0 levels were on average 0.31 eV too low (28%), and its 0/−1 levels 0.13 eV too high (12%). On SiC those of a C adatom over a second-layer C, which may not be the measured centre, were 2.01 eV too high (62%). Against 46 measured levels of main-group defects in bulk crystals, placed in the middle of such stacks' channels, HSE06 gave a value for 43, and was 0.13 eV off on average (7% of the gap). That missed our marks, but beat predicting no change between like cases. Against 24 measured levels of transition metals placed likewise, HSE06 was 0.18 eV off on average (13% of the gap). That passed our check. Against 9 measured levels in insulators, which are less surely assigned, HSE06 gave a value for 7, and was 0.54 eV off on average (8% of the insulator's calculated gap), mostly too low. That missed our marks, but beat predicting no change between like cases. Against 36 measured valence offsets at insulators, HSE06 was 0.73 eV off on average (36% of their size), mostly too low. That missed our marks, but beat predicting no change between like cases. HSE06's isotropic hyperfine couplings were a median of 22% from 9 measured ones. That missed our marks, but beat predicting no change between like cases. No vacancy was annealed. An ionic glass can close up around an ionised one, so charge +2 may reach lower forms, which would raise its levels. In two bulk cells of amorphous IGZO, anneals gained 0.5 to 0.9 eV, though much of that may have been the glass's own ageing."], "members": [{"member": "25%: a vacancy of O, 2.5 Å into the amorphous InGa₃Zn₂O₈ from interface 1, amorphous InGa₃Zn₂O₈ under amorphous HfO₂ (at O227, which was bonded to two Ga and one In), from the valence edge of amorphous InGa₃Zn₂O₈", "note": "In HSE06's charge +2 the stack has rebonded well beyond the defect, and an atom over 5 Å away has moved by over 1 Å. Its energy and levels include that rearrangement. A cell of twice the area moves HSE06's energy of charge +1 by -0.39 eV, so the values aren't converged to better than that. In a cell of twice the area, charge +1 relaxed to other bonds, which is part of its change there.", "HSE06": 3.1, "HISS": 3.48, "r²SCAN": 3.33}, {"member": "50%: a vacancy of O, 2.4 Å into the amorphous InGaZnO₄ from interface 1, amorphous InGaZnO₄ under amorphous HfO₂ (at O227, which was bonded to two In, one Ga and one Zn), from the valence edge of amorphous InGaZnO₄", "note": "In HSE06 these atoms have left their sites in the clean stack, by up to 2.0 Å: in charge +2 and 0, Ga12 and Zn57; in charge +1, Zn57. The energies and levels of such a charge include that rearrangement. In charge 0 the atoms ended in different forms in HSE06 and r²SCAN, so part of their difference is one of structure. In HSE06's charge +2 the atoms that have moved or rebonded reach nearly or right across the cell, so that form may need its own periodic images. ", "HSE06": 3.21, "HISS": 3.51, "r²SCAN": 3.56}, {"member": "75%: a vacancy of O, 2.9 Å into the amorphous In₃GaZn₂O₈ from interface 1, amorphous In₃GaZn₂O₈ under amorphous HfO₂ (at O227, which was bonded to two Ga and two In), from the valence edge of amorphous In₃GaZn₂O₈", "note": "In HSE06's charge +2 the stack has rebonded well beyond the defect, and an atom over 5 Å away has moved by over 1 Å. Its energy and levels include that rearrangement. In HSE06's charge +2 the atoms that have moved or rebonded reach nearly or right across the cell, so that form may need its own periodic images. In a cell of twice the area, charge +1 didn't stay at the defect or gave no result, so it may be bound only by the small cell.", "HSE06": 3.54, "HISS": 3.95, "r²SCAN": 3.84}], "agreement": {"margin": 0.05, "all methods": {"on_each_member's_sign": {"agree": 3, "disagree": 0}, "on_each_pair's_order": {"agree": 2, "disagree": 0, "too_close_to_tell": 1}}, "HISS against HSE06": {"on_each_member's_sign": {"agree": 3, "disagree": 0}, "on_each_pair's_order": {"agree": 2, "disagree": 0, "too_close_to_tell": 1}, "mean_difference": 0.363, "mean_absolute_difference_as_percent_of_the_mean_size": 11.1, "mean_absolute_difference_in_changes_between_members_as_percent_of_their_mean_size": 25.0}, "r²SCAN against HSE06": {"on_each_member's_sign": {"agree": 3, "disagree": 0}, "on_each_pair's_order": {"agree": 3, "disagree": 0}, "mean_difference": 0.293, "mean_absolute_difference_as_percent_of_the_mean_size": 8.9, "mean_absolute_difference_in_changes_between_members_as_percent_of_their_mean_size": 27.3}}}]}